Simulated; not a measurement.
{"formula": "Cu2In2SeS3", "space_group": "C2", "property": "point defect", "of": {"defect": "S vacancy", "site": ["S", "4c", 0.25, 0.7368, 0.7243]}, "method": {"name": "r²SCAN supercell at one k-point, searched from several starting structures in PBEsol, corrected for its size, and set against HSE06's band edges", "program": "VASP 6.6.1, with our DFT code for the band edges and the permittivity, and pydefect 0.10.1 for the correction", "known_error": "Seven anion vacancies' levels were 0.6 eV from measured ones on average; formation energies were 0.5 eV off for Schottky and Frenkel pairs, nearly all in halides, and a like calculation of neutral oxygen vacancies was 0.8 eV off."}, "notes": ["The remaining notes are on the crystal's structure and ground state.", "r²SCAN puts Cu's and Ag's filled d levels too high, so such a compound's gap is typically 0.6 to 1.1 eV too narrow, and can close."], "caution": "Some of these results are doubtful; see the notes after them.", "values": {"host_band_gap_eV": 1.09, "stable_charges": [0], "transition_levels": [], "formation_energy_with_fermi_level_at_valence_band_top_eV": {"0": 1.08, "-1": 2.83}, "formation_energy_with_fermi_level_in_mid_gap_eV": 1.08, "growth_for_these_energies": {"favours_the_defect": "most", "chemical_potentials_from_elements_at_0_K_eV": {"S": -1.04}, "in_equilibrium_with": ["elemental Cu", "solid CuInS₂ from the Materials Project", "solid InSe from the Materials Project"]}, "opposite_growth": {"chemical_potentials_from_elements_at_0_K_eV": {"S": -0.16}, "in_equilibrium_with": ["elemental Se", "solid CuInS₂ from the Materials Project"], "adds_to_formation_energy_eV": 0.87}}, "structure": {"cell": {"a": 12.565, "b": 5.593, "c": 5.586, "beta": 116.28}, "sites": [["Cu", "4c", 0.1324, 0, 0.3984], ["In", "4c", 0.1263, 0.4805, 0.8717], ["Se", "2a", 0, 0.7727, 0], ["S", "2b", 0, 0.2086, 0.5], ["S", "4c", 0.25, 0.7368, 0.7243]], "relaxed_in": "r²SCAN", "starting_structure": "a calculated one from the Open Quantum Materials Database"}, "ground_state": {"method": "r²SCAN", "program": "our DFT code", "energy_above_hull_meV_per_atom": 3, "magnetic_order": "none"}, "notes_on_the_results": {"notes": ["Charges from +2 to −2 were calculated, in a supercell of 48 atoms whose images lie 10.5 Å apart. There, at one mean-value k-point, away from Γ, VASP relaxed 13 defect structures with PBEsol, and then, with r²SCAN, the best at each charge that the defect held. A relaxation stops, often at its first step in the second functional, once it is predicted to gain under 4 meV more in the first or 8 meV in the second, and that gain is counted. One that runs out of steps may have up to 50 meV left. The size correction (after Kumagai and Oba) uses a static permittivity of 11.1 to 11.9 by axis, from our DFT code's perturbation theory with r²SCAN. That functional gives this crystal a direct gap of only 0.29 eV, so the permittivity is a rough one, from a coarse k-mesh that avoids the points of high symmetry. Of two sites it is on the one that is lowest at a charge of +2, by 0.07 eV in PBEsol. Its other charges were started only there, and on another site its levels may differ.", "Aligned by the mean electrostatic potential, HSE06's valence-band top lies 0.66 eV below r²SCAN's, and its conduction-band bottom 0.12 eV above r²SCAN's, whose gap is 0.30 eV with the supercell's settings. Unless it is said below, a deep level stays put while those edges move, so its depth changes by that edge's shift.", "The defect is neutral at every Fermi level, with no level in the gap.", "At a charge of 0, its 2 nearest Cu (at first 2.30 Å away) move about 0.6 Å outwards, and its 2 nearest In (at first 2.50 Å away) move about 0.45 Å inwards.", "These energies put the crystal 3 meV per atom above its competing phases of other formulas, which is within the functional's error, so it is taken as level with them, which narrows the chemical potentials' range or fixes them.", "With the Fermi level at the valence-band top, the formation energy is 4.76 eV at a charge of −2. By these runs that charge is never stable, and in a larger cell the defect may not keep it.", "At a charge of −1, where it isn't stable, the last carriers may be the band's own, which only so small a cell holds near the defect."]}, "run_times": {"this_property": ["Our DFT code, r²SCAN single point (8 atoms, 48 k-points): 8 s on 4 vCPUs (AMD EPYC).", "Our DFT code, HSE06 single point (8 atoms, 100 k-points): 77 s on 16 vCPUs (AMD EPYC).", "Our DFT code, r²SCAN single point with band energies (8 atoms, 135 k-points, bands at 4 k-points): 17 s on 4 vCPUs (AMD EPYC).", "Our DFT code, r²SCAN DFPT permittivity and Born charges with their ground state (8 atoms, 48 k-points): 1.9 min on 16 vCPUs (AMD EPYC).", "Our DFT code, r²SCAN DFPT Γ-point phonons with their ground state (8 atoms, 48 k-points): 12 min on 16 vCPUs (AMD EPYC).", "pydefect, finite-size charge corrections, 12 runs: 2 s each on 4 vCPUs (Intel Xeon), summing to 24 s.", "Its runs, timed or not, include those on the perfect crystal, and any on an element, but not those behind its hull of competing phases."]}}